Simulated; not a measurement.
{"series": "OH replaced by X (12.2 per nm², or 1 for each (1×1) cell of the unreconstructed face), on 4H-SiC(0001), with one OH on each top Si atom", "what_changes": "the halogen X", "about": "These values are gathered from the members' own records, and the series may have further members that aren't given here. A pair of members is compared in the methods that have both. The methods disagree on it if two put it in opposite orders, each by more than any stated margin, and it's otherwise too close to tell if one is within that margin. Signs are counted likewise. A percentage is null where the mean size is within the margin. Agreement between methods doesn't show that they're right.", "quantities": [{"quantity": "the mean energy of OH(surface) + HX(g) → X(surface) + H₂O(g), in eV", "methods_and_checks": ["r²SCAN+rVV10, on the lowest structures that a search on learned potentials and DFT's relaxations found. A mean or a change counts from the starting surface. RPBE, rev-vdW-DF2 and HSE06 are single points on the r²SCAN+rVV10 structures and lattice, and of those only rev-vdW-DF2 has dispersion. The cell keeps the untreated lattice, so a modified layer can be strained. Energies have no zero-point, thermal or spin–orbit terms, and none is a barrier. Against measurements, r²SCAN+rVV10 overbound atoms on metals by a mean 12% of their bonds (28% for halogens), where RPBE erred by 5%, and its shifts of levels were off by 38%. Both missed our marks. No binding energy was checked on a semiconductor. "]}, {"quantity": "the rise of the vacuum level over the slab's inside, in eV", "methods_and_checks": ["r²SCAN+rVV10, on the lowest structures that a search on learned potentials and DFT's relaxations found. A mean or a change counts from the starting surface. RPBE, rev-vdW-DF2 and HSE06 are single points on the r²SCAN+rVV10 structures and lattice, and of those only rev-vdW-DF2 has dispersion. The cell keeps the untreated lattice, so a modified layer can be strained. Energies have no zero-point, thermal or spin–orbit terms, and none is a barrier. Against measurements, r²SCAN+rVV10 overbound atoms on metals by a mean 12% of their bonds (28% for halogens), where RPBE erred by 5%, and its shifts of levels were off by 38%. Both missed our marks. No binding energy was checked on a semiconductor. A rebuilt layer's shift of levels depends on the structure that its search ended in, which all the methods share. In 76 such layers a second search moved it by a mean 22% (0.24 eV) in r²SCAN+rVV10, and by up to 2 eV, with a change of sign. It moved 78 plain overlayers' shifts by a mean 4%, and seven of those by 0.05 to 0.5 eV."], "members": [{"member": "F", "note": "Its own record lists a doubt.", "RPBE": 2.48, "rev-vdW-DF2": 2.48, "HSE06": 2.65}, {"member": "Cl", "note": "Its own record lists a doubt.", "RPBE": 0.95, "rev-vdW-DF2": 0.93, "HSE06": 0.97}]}, {"quantity": "the energy to take off SiX(g), in eV", "methods_and_checks": ["r²SCAN+rVV10. Each value is one local removal from the lowest structure that a search found, with ligands from within 5 Å. What stays behind was only relaxed, so a value is an upper bound, and can jump by several eV between members with the atom that was within reach and how well its hole heals. All the methods share those structures, so their agreement doesn't make such a jump a trend in etching. None has been checked against a measurement. RPBE, rev-vdW-DF2 and HSE06 are single points on the r²SCAN+rVV10 structures and lattice, and of those only rev-vdW-DF2 has dispersion. The cell keeps the untreated lattice, so a modified layer can be strained. Energies have no zero-point, thermal or spin–orbit terms, and none is a barrier."], "members": [{"member": "F", "note": "Bonds cut: 3 C–Si. It had 1 of its 1 ligand already. For this product no atom was tried with its neighbours' ligands, which could cost less. Its own record lists a doubt.", "RPBE": 8.35, "rev-vdW-DF2": 9.26, "HSE06": 9.46}, {"member": "Cl", "note": "Bonds cut: 3 C–Si. It had 1 of its 1 ligand already. For this product no atom was tried with its neighbours' ligands, which could cost less. Its own record lists a doubt.", "RPBE": 6.59, "rev-vdW-DF2": 8.13, "HSE06": 8.05}]}, {"quantity": "the energy to take off SiX₄(g), in eV", "methods_and_checks": ["r²SCAN+rVV10. Each value is one local removal from the lowest structure that a search found, with ligands from within 5 Å. What stays behind was only relaxed, so a value is an upper bound, and can jump by several eV between members with the atom that was within reach and how well its hole heals. All the methods share those structures, so their agreement doesn't make such a jump a trend in etching. None has been checked against a measurement. RPBE, rev-vdW-DF2 and HSE06 are single points on the r²SCAN+rVV10 structures and lattice, and of those only rev-vdW-DF2 has dispersion. The cell keeps the untreated lattice, so a modified layer can be strained. Energies have no zero-point, thermal or spin–orbit terms, and none is a barrier."], "members": [{"member": "F", "note": "Bonds cut: 3 C–Si and 3 Si–F. It had 1 of its 4 ligands, and took 3 from other atoms. Its own record lists a doubt.", "RPBE": 7.59, "rev-vdW-DF2": 8.74, "HSE06": 8.75}, {"member": "Cl", "note": "Bonds cut: 3 Si–Cl and 3 C–Si. It had 1 of its 4 ligands, and took 3 from other atoms. Its own record lists a doubt.", "RPBE": 2.9, "rev-vdW-DF2": 5.97, "HSE06": 5.36}]}, {"quantity": "the energy to take off CX₄(g), in eV", "methods_and_checks": ["r²SCAN+rVV10. Each value is one local removal from the lowest structure that a search found, with ligands from within 5 Å. What stays behind was only relaxed, so a value is an upper bound, and can jump by several eV between members with the atom that was within reach and how well its hole heals. All the methods share those structures, so their agreement doesn't make such a jump a trend in etching. None has been checked against a measurement. RPBE, rev-vdW-DF2 and HSE06 are single points on the r²SCAN+rVV10 structures and lattice, and of those only rev-vdW-DF2 has dispersion. The cell keeps the untreated lattice, so a modified layer can be strained. Energies have no zero-point, thermal or spin–orbit terms, and none is a barrier."], "members": [{"member": "F", "note": "Bonds cut: 4 Si–F and 4 C–Si. It had none of its 4 ligands, and took 4 from other atoms. Its own record lists a doubt.", "RPBE": 12.87, "rev-vdW-DF2": 14.21, "HSE06": 14.41}, {"member": "Cl", "note": "Bonds cut: 4 Si–Cl and 4 C–Si. It had none of its 4 ligands, and took 4 from other atoms. Its own record lists a doubt.", "RPBE": 7.62, "rev-vdW-DF2": 10.51, "HSE06": 10.43}]}]}